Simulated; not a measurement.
{"material": "amorphous Ge₃₅As₁₇Te₄₈", "nominal_atomic_percent": {"As": 17.0, "Ge": 35.0, "Te": 48.0}, "how_its_cells_were_made": "A learned potential (a NEP) cooled 6 melts of about 100 atoms (starting temperature 1200 K) at 0.7 K/ps, under 0.3 GPa, and another, PET-MAD, annealed them. VASP, in r²SCAN+rVV10 without spin, then relaxed each glass's atoms and volume at 0 K. The melts were cooled under a load, which was chosen to bring six trial glasses near their measured densities. So fast a quench leaves more disorder than a real glass has, and the composition may really crystallise or unmix.", "cell": "Number 6 of 6. One cell's values scatter about the glass's.", "atoms_in_the_cell": {"As": 18, "Ge": 36, "Te": 49}, "structure": {"method": "A learned potential's quench, last relaxed in r²SCAN+rVV10 by our DFT code.", "cubic_cell_side_angstrom": 14.611, "positions_angstrom": {"As": [[3.51, 1.51, 6.31], [2.58, 7.7, 14.38], [4.82, 4.7, 8.35], [12.82, 11.53, 10.44], [2.75, 3.69, 5.54], [10.11, 1.9, 12.69], [4.95, 4.68, 10.78], [11.69, 1.61, 0.06], [12.51, 13.74, 7.73], [2.31, 12.16, 2.98], [3.52, 14.33, 2.86], [3.25, 10.29, 10.37], [3.4, 6.51, 11.24], [11.26, 8.23, 5.26], [2.38, 4.64, 7.8], [6.39, 2.68, 4.35], [12.33, 0.91, 9.52], [11.21, 3.03, 6.84]], "Ge": [[8.29, 13.58, 7.32], [0.26, 3.14, 4.85], [12.45, 14.13, 13.52], [12.92, 5.94, 2.35], [10.06, 4.61, 8.37], [7.31, 0.43, 1.12], [7.27, 10.35, 8.33], [8.67, 3.08, 3.56], [12.61, 12.73, 4.18], [6.69, 8.46, 2.1], [0.96, 4.8, 13.84], [0.7, 9.26, 5.12], [10.46, 9.1, 3.08], [14.49, 1.99, 8.88], [5.06, 11.25, 5.33], [11.71, 5.33, 14.3], [1.69, 7.61, 2.04], [7.64, 9.85, 10.72], [0.2, 7.15, 10.03], [3.3, 2.95, 11.32], [1.54, 0.67, 7.57], [1.51, 0.46, 14.14], [10.94, 12.29, 9.02], [9.5, 6.45, 4.92], [5.19, 7.58, 12.55], [7.55, 6.38, 3.24], [11.41, 10.89, 12.31], [4.57, 9.97, 12.48], [4.99, 2.25, 8.13], [4.71, 10.07, 2.65], [3.88, 8.11, 9.36], [13.27, 13.87, 11.16], [10.53, 4.18, 4.77], [0.05, 13.38, 2.61], [10.4, 7.76, 0.85], [8.47, 12.48, 3.57]], "Te": [[5.75, 12.44, 7.86], [13.65, 3.99, 7.26], [11.06, 11.59, 2.34], [8.09, 9.74, 4.18], [0.04, 0.55, 5.49], [7.16, 12.41, 1.21], [13.23, 10.93, 5.96], [12.64, 7.9, 8.63], [1.28, 13.97, 11.22], [3.18, 10.3, 0.1], [11.5, 5.82, 10.17], [9.49, 0.83, 2.53], [7.62, 1.14, 13.24], [0.91, 5.08, 2.02], [9.66, 4.5, 12.56], [0.89, 3.71, 10.6], [14.31, 12.59, 0.07], [3.04, 2.95, 13.93], [13.31, 3.23, 13.26], [9.96, 9.0, 11.38], [13.35, 6.68, 5.0], [4.54, 0.9, 10.33], [2.36, 11.7, 5.57], [5.54, 2.21, 1.92], [10.91, 14.27, 5.69], [7.11, 7.23, 10.87], [10.18, 12.84, 13.44], [1.92, 7.34, 7.73], [14.51, 9.42, 2.53], [6.47, 11.69, 12.16], [8.91, 13.57, 9.99], [5.63, 13.7, 4.39], [0.6, 1.29, 1.94], [12.44, 9.4, 14.33], [9.68, 10.77, 7.22], [12.22, 3.42, 2.95], [0.97, 9.5, 11.29], [8.18, 8.98, 0.01], [8.37, 6.22, 7.25], [8.49, 3.12, 9.85], [3.39, 8.02, 3.94], [3.83, 13.78, 0.25], [5.61, 8.53, 7.35], [8.58, 4.74, 1.5], [1.53, 12.9, 8.64], [5.48, 5.15, 4.33], [4.88, 6.53, 0.33], [7.5, 1.84, 7.47], [13.36, 7.08, 12.95]]}}, "density": {"method": "The volume that VASP's r²SCAN+rVV10 gave after the learned potential's quench.", "known_error": "It was about 4% under the measured density in 32 chalcogenide glasses and films.", "g_per_cm3": 5.44}, "thermal_conductivity": {"method": "Calculated by the harmonic theory of Allen and Feldman, in r²SCAN+rVV10 without spin, by our plane-wave PAW DFT code. That relaxed the cell's atoms again at its volume, to 0.003 eV/Å, and found its force constants by perturbation theory, at 300 eV and Γ. They were interpolated to 4×4×4 wavevectors. The long-ranged forces of the Born charges are left out in this cell, where the filled and empty levels at that k-point, which may be a defect's, lie within 0.5 eV, and the levels there are smeared by 0.05 eV. A mode's diffusivity sums its couplings to the others by the heat flux, and we gave that sum's delta function a Gaussian's standard deviation of 0.31 meV, which is four spacings of the lower half of the modes. The modes have Bose–Einstein statistics, and the structure is frozen at every temperature. Anharmonicity, the long free paths of sound waves, any electrons' heat and a film's interfaces are left out.", "known_error": "It usually reads low, and it failed its check on changes. For about 35 chalcogenide glasses and films at room temperature, it gave a median of about 0.75 of the measured value, and 0.6 to 1.15 for eight in ten. Most bulk selenides read about 0.7, as did Ge₂Sb₂Te₅, the best-measured film, while one laboratory's films and two Te-rich glasses mostly read high. It followed the changes among bulk Ge–Ga–Se glasses, but among like tellurides it did worse than assuming none. Other temperatures are unchecked, and many such glasses soften or crystallise below 600 K.", "at_300_k_w_per_m_k": 0.153, "along_x_y_and_z_at_300_k_w_per_m_k": [0.166, 0.149, 0.142], "by_temperature_w_per_m_k": {"100 K": 0.142, "150 K": 0.148, "200 K": 0.151, "250 K": 0.152, "300 K": 0.153, "400 K": 0.153, "500 K": 0.153, "600 K": 0.154}}, "run_times": ["r²SCAN+rVV10 relaxation, perturbation theory and Allen–Feldman sums in our DFT code (103 atoms): 1,017 s on 16 vCPUs (AMD EPYC)."]}